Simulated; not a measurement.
{"formula": "Mg2Rh3Si", "space_group": "Cmmm", "property": "electric field gradients and quadrupole couplings", "method": {"name": "r²SCAN", "program": "dft", "known_error": "In our tests on 74 crystals, 83 quadrupole couplings of various elements lay typically 10% from the measured ones, and within 25% four times in five, though small ones can be far off."}, "notes": ["The gradients are for atoms at rest. Vzz is the tensor's principal value of largest size. A coupling is the size of eQVzz/h, for the isotope's tabulated quadrupole moment Q (Stone, IAEA, INDC(NDS)-0833, 2021). A site's number counts its element's sites in the structure's order."], "caution": "Some of these results are doubtful; see the notes after them.", "structure": {"cell": {"a": 4.242, "b": 12.726, "c": 6.124}, "sites": [["Mg", "2a", 0, 0, 0], ["Mg", "2d", 0, 0, 0.5], ["Mg", "4i", 0, 0.3336, 0], ["Rh", "4l", 0, 0.5, 0.2643], ["Rh", "8n", 0, 0.1733, 0.2741], ["Si", "4j", 0, 0.3409, 0.5]], "relaxed_in": "r²SCAN", "starting_structure": "a calculated one from the Alexandria database"}, "values": {"sites": {"Mg1": {"Vzz_1e21_V_per_m2": -0.41, "asymmetry": 0.84, "Vzz_axis": "along a", "isotope": "25Mg", "quadrupole_coupling_size_MHz": 1.97, "highest_NQR_line_MHz": 0.535}, "Mg2": {"Vzz_1e21_V_per_m2": -0.51, "asymmetry": 0.59, "Vzz_axis": "along c", "isotope": "25Mg", "quadrupole_coupling_size_MHz": 2.47, "highest_NQR_line_MHz": 0.699}, "Mg3": {"Vzz_1e21_V_per_m2": 0.73, "asymmetry": 0.53, "Vzz_axis": "along c", "isotope": "25Mg", "quadrupole_coupling_size_MHz": 3.53, "highest_NQR_line_MHz": 1.01}, "Rh1": {"Vzz_1e21_V_per_m2": 1.13, "asymmetry": 0.05}, "Rh2": {"Vzz_1e21_V_per_m2": 1.44, "asymmetry": 0.97}, "Si": {"Vzz_1e21_V_per_m2": -0.59, "asymmetry": 0.52}}}, "ground_state": {"method": "r²SCAN", "program": "dft", "energy_above_hull_meV_per_atom": 0, "magnetic_order": "none"}, "notes_on_the_results": {"notes": ["At Rh1, Rh2 and Si, a coarser mesh of k-points may change the gradient by up to a quarter, or by 0.04 × 10²¹ V/m² where it is small.", "Where the asymmetry is near 1, Vzz's sign and axis say little."]}, "run_times": {"this_property": ["r²SCAN single point with electric field gradients (12 atoms, 1,050 k-points): 14 s on 16 vCPUs (AMD EPYC).", "r²SCAN single point with electric field gradients (12 atoms, 540 k-points): 13 s on 4 vCPUs (AMD EPYC).", "Together these used 4.6 vCPU-minutes."]}}